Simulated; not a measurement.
{"formula": "LiZrIrSn", "space_group": "F-43m", "property": "band gap under pressure", "method": {"name": "r²SCAN, from cells of slightly less and more volume with the shape and atoms relaxed, at 0 K", "program": "dft", "known_error": "In our tests of r²SCAN on nine mostly stiff crystals without moments, the gap's dE/d ln V was on average 1.0 eV from the measured one and its dE/dP 7 meV per GPa, though a soft crystal's error per GPa can be many times that."}, "notes": ["The slopes leave out spin–orbit coupling, which can change them.", "The remaining notes are on the crystal's structure and ground state.", "In an intermetallic compound, boride, carbide or silicide of a transition metal, the gap in r²SCAN can be too wide as well as too narrow."], "caution": "Some of these results are doubtful; see the notes after them.", "values": {"gap_slope_with_pressure_meV_per_GPa": 3.3, "gap_slope_with_log_volume_eV": -0.49, "least_direct_gap_slope_with_log_volume_eV": -1.44, "hydrostatic_bulk_modulus_GPa": 150}, "structure": {"cell": {"a": 6.458}, "sites": [["Li", "4a", 0, 0, 0], ["Zr", "4c", 0.25, 0.25, 0.25], ["Ir", "4b", 0.5, 0.5, 0.5], ["Sn", "4d", 0.75, 0.75, 0.75]], "relaxed_in": "r²SCAN", "starting_structure": "a calculated one from the Open Quantum Materials Database"}, "ground_state": {"method": "r²SCAN", "program": "dft", "energy_above_hull_meV_per_atom": 0, "band_gap_eV": 1.78, "band_gap_with_spin_orbit_eV": 1.74, "magnetic_order": "none"}, "notes_on_the_results": {"notes": ["With 2% less and more volume (steps of 0.02 in ln V), and the shape and atoms relaxed, the pressure changes by +3.13 and −2.86 GPa, which is a bulk modulus of 150 GPa.", "The r²SCAN gap changes by +9 meV when squeezed and by −11 meV when stretched, so dE/d ln V is −0.49 eV and dE/dP is 3.3 meV per GPa.", "The least direct gap changes by +28 meV when squeezed and by −29 meV when stretched, so its dE/d ln V is −1.44 eV and its dE/dP is 9.6 meV per GPa.", "A slope of under 1 eV in the volume is within the method's error, so even its sign is unsure."]}, "run_times": {"this_property": ["r²SCAN relaxation in a fixed cell, 3 runs (4 atoms, 8×8×8 k-mesh, 1 step): 6 s each on 4 vCPUs (Intel Xeon), summing to 18 s.", "r²SCAN single point with band energies, 3 runs (4 atoms, 5×5×5 k-mesh, bands at 32 k-points): 5 to 6 s each on 4 vCPUs (Intel Xeon), summing to 16 s.", "Together these used 2.3 vCPU-minutes."]}}